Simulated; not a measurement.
{"series": "Added Cl atoms in amorphous In–Ga–Zn oxides in which Zn is 2/3 of the cations", "what_changes": "how much of the rest is Ga, in place of In, and the rate of cooling where the members' names differ in it", "about": "These values are gathered from the members' own records, and the series may have further members that aren't given here. A pair of members is compared in the methods that have both. The methods disagree on it if two put it in opposite orders, each by more than any stated margin, and it's otherwise too close to tell if one is within that margin. Signs are counted likewise. A percentage is null where the mean size is within the margin. Agreement between methods doesn't show that they're right.", "quantities": [{"quantity": "the mean over sites of the barrier of the lowest hop found at charge −1 (Cl moves to another place), in eV", "methods_and_checks": ["Plane-wave PAW DFT in our DFT code, in periodic amorphous cells of about 72 metal atoms that a learned potential quenched and r²SCAN relaxed. r²SCAN found the structures, and the hybrids are single points there. DD-PBE0 has 1/ε∞ of exact exchange, and HISS is a double range-separated hybrid. Each site is an O that was chosen at random, apart from its cell's others. \"HSE06, relaxed\" is no single point, but has each structure converged again in HSE06. At each charge DFT relaxed starting structures about the site. Where a first round of those gave a form of the wanted sort, with an even number of electrons, a learned potential proposed more. The lowest form of that sort was taken, which needn't be the lowest in the cell. Where hops were searched, it then settled, step by step, into any lower minimum that it reaches with its charge kept, either over less than 0.2 eV or, if that minimum is no hop away, by a way no higher than its lowest hop. The film wasn't annealed about it. Only the ion Cl⁻ was searched, between the film's atoms or in the place of an O that it pushes out. The first starts lay within about 3.5 Å of the chosen O, and were followed wherever they relaxed to. A hop moves the defect by over 1.5 Å, or changes which anions are bonded to each other. It keeps its charge all the way, and in r²SCAN has a barrier back of at least 0.15 eV. Ways on which the charge leaves for a band weren't aimed at, and don't count. A move of under 2.5 Å counts only if the ion both loses a metal and gains one. Changing places with an O was hardly searched. A hop may only cross the void that it's in, and leaving that can take several times as much, so the lowest doesn't show how mobile it is. A hop's barrier is r²SCAN's highest saddle over the start, with no zero-point energy or correction for images. Where it has several, those within 0.1 eV of that one were tested too, and some lower ones, as where its prefactor is large. Its rate adds the waiting time over any of them that lengthens the wait by a quarter or more in some method. An untested one may still be the slowest. A rate is along that one way, and counts no time in any minimum but the start. A hop's end may fall further. A single hop may be undone, so these aren't the activation energies of diffusion. A hop is a site's lowest of its sort in r²SCAN, even where the defect would sooner ionise. A site has no value where none of that sort was converged, and may have none where its search suggests a lower one, so those that have one needn't be typical. Nor has it one in a method in which the hop is shallow, with a filled level at its start or a counted saddle over the conduction edge or within 0.3 eV of it. Of a site's hops that end with the same sort of bonds among anions, only the lowest counts, and none does where a lower way was left unjoined. Two sites that lead to one form and hop count once. The methods share their sites, so they can agree on a difference that is only the sites' scatter. At 14 sites of seven such defects in two compositions, r²SCAN's search was repeated with about twice the starts and paths. Two, of F and Cl in an O's place, found lower starts and hadn't ended. Of the others' 14 lowest barriers, eight stayed within 0.05 eV, and six fell, by 3 to 23%, so a lower hop is often missed. Converged again in cells four times as large, in r²SCAN at the lower cutoff, 13 barriers moved by 0.06 eV (root mean square; 4% of their mean), and one of them by about 20%. Another, which moves 26 atoms, didn't converge there. At the same structures, 94 r²SCAN barriers, none of them O₂'s, differed in VASP by 0.05 eV (root mean square; 4% of their mean), and the oxide ion's by 9%. Against the RPA at the same structures, 131 barriers of F, Cl, N₂ and the oxide ion differed by 8% in r²SCAN, 4% in HSE06, 5% in DD-PBE0 and 14% in HISS (root mean squares, over their mean of 1.3 eV). These defects' prefactors weren't tested, and nor was the harmonic approximation. We know of no measured barrier or rate that is surely this defect's, so these values are unchecked."], "members": [{"member": "In:Ga:Zn = 1:0:2, cooled at 10 K/ps", "note": "Over 6 of 7 sites, with a standard error of about 0.09.", "r²SCAN": 1.04, "HSE06": 1.01, "DD-PBE0": 1.02, "HISS": 0.99, "HSE06, relaxed": 1.01}, {"member": "In:Ga:Zn = 1:1:4, cooled at 10 K/ps", "note": "Over 6 of 6 sites, with a standard error of about 0.28.", "r²SCAN": 1.51, "HSE06": 1.54, "DD-PBE0": 1.55, "HISS": 1.64, "HSE06, relaxed": 1.54}, {"member": "In:Ga:Zn = 0:1:2, cooled at 30 K/ps", "note": "Over 6 of 7 sites, with a standard error of about 0.13.", "r²SCAN": 0.82, "HSE06": 0.83, "DD-PBE0": 0.84, "HISS": 0.83, "HSE06, relaxed": 0.84}], "agreement": {"margin": 0.39, "all methods": {"on_each_member's_sign": {"agree": 3, "disagree": 0}, "on_each_pair's_order": {"agree": 2, "disagree": 0, "too_close_to_tell": 1}}, "HSE06 against r²SCAN": {"on_each_member's_sign": {"agree": 3, "disagree": 0}, "on_each_pair's_order": {"agree": 2, "disagree": 0, "too_close_to_tell": 1}, "mean_difference": 0.00333, "mean_absolute_difference_as_percent_of_the_mean_size": 2.1, "mean_absolute_difference_in_changes_between_members_as_percent_of_their_mean_size": 8.7}, "DD-PBE0 against r²SCAN": {"on_each_member's_sign": {"agree": 3, "disagree": 0}, "on_each_pair's_order": {"agree": 2, "disagree": 0, "too_close_to_tell": 1}, "mean_difference": 0.0133, "mean_absolute_difference_as_percent_of_the_mean_size": 2.4, "mean_absolute_difference_in_changes_between_members_as_percent_of_their_mean_size": 8.7}, "HISS against r²SCAN": {"on_each_member's_sign": {"agree": 3, "disagree": 0}, "on_each_pair's_order": {"agree": 2, "disagree": 0, "too_close_to_tell": 1}, "mean_difference": 0.03, "mean_absolute_difference_as_percent_of_the_mean_size": 5.6, "mean_absolute_difference_in_changes_between_members_as_percent_of_their_mean_size": 26.1}, "HSE06, relaxed against r²SCAN": {"on_each_member's_sign": {"agree": 3, "disagree": 0}, "on_each_pair's_order": {"agree": 2, "disagree": 0, "too_close_to_tell": 1}, "mean_difference": 0.00667, "mean_absolute_difference_as_percent_of_the_mean_size": 2.4, "mean_absolute_difference_in_changes_between_members_as_percent_of_their_mean_size": 8.7}}}, {"quantity": "the mean over sites of log10 of the rate per second of the lowest hop found at charge −1 (Cl moves to another place), at 400 °C", "methods_and_checks": ["Plane-wave PAW DFT in our DFT code, in periodic amorphous cells of about 72 metal atoms that a learned potential quenched and r²SCAN relaxed. r²SCAN found the structures, and the hybrids are single points there. DD-PBE0 has 1/ε∞ of exact exchange, and HISS is a double range-separated hybrid. Each site is an O that was chosen at random, apart from its cell's others. \"HSE06, relaxed\" is no single point, but has each structure converged again in HSE06. At each charge DFT relaxed starting structures about the site. Where a first round of those gave a form of the wanted sort, with an even number of electrons, a learned potential proposed more. The lowest form of that sort was taken, which needn't be the lowest in the cell. Where hops were searched, it then settled, step by step, into any lower minimum that it reaches with its charge kept, either over less than 0.2 eV or, if that minimum is no hop away, by a way no higher than its lowest hop. The film wasn't annealed about it. Only the ion Cl⁻ was searched, between the film's atoms or in the place of an O that it pushes out. The first starts lay within about 3.5 Å of the chosen O, and were followed wherever they relaxed to. A hop moves the defect by over 1.5 Å, or changes which anions are bonded to each other. It keeps its charge all the way, and in r²SCAN has a barrier back of at least 0.15 eV. Ways on which the charge leaves for a band weren't aimed at, and don't count. A move of under 2.5 Å counts only if the ion both loses a metal and gains one. Changing places with an O was hardly searched. A hop may only cross the void that it's in, and leaving that can take several times as much, so the lowest doesn't show how mobile it is. A hop's barrier is r²SCAN's highest saddle over the start, with no zero-point energy or correction for images. Where it has several, those within 0.1 eV of that one were tested too, and some lower ones, as where its prefactor is large. Its rate adds the waiting time over any of them that lengthens the wait by a quarter or more in some method. An untested one may still be the slowest. A rate is along that one way, and counts no time in any minimum but the start. A hop's end may fall further. A single hop may be undone, so these aren't the activation energies of diffusion. A hop is a site's lowest of its sort in r²SCAN, even where the defect would sooner ionise. A site has no value where none of that sort was converged, and may have none where its search suggests a lower one, so those that have one needn't be typical. Nor has it one in a method in which the hop is shallow, with a filled level at its start or a counted saddle over the conduction edge or within 0.3 eV of it. Of a site's hops that end with the same sort of bonds among anions, only the lowest counts, and none does where a lower way was left unjoined. Rates are from harmonic transition-state theory with quantum modes and no thermal expansion, times Skodje and Truhlar's tunnelling factor for a parabolic barrier. A prefactor is one saddle's rate divided by exp(−barrier/kT), so it includes the zero-point energy, which the barrier leaves out. Every method's rate has r²SCAN's prefactor, in which any other mode within 15 cm⁻¹ of zero counts as 15. Two sites that lead to one form and hop count once. The methods share their sites, so they can agree on a difference that is only the sites' scatter. At 14 sites of seven such defects in two compositions, r²SCAN's search was repeated with about twice the starts and paths. Two, of F and Cl in an O's place, found lower starts and hadn't ended. Of the others' 14 lowest barriers, eight stayed within 0.05 eV, and six fell, by 3 to 23%, so a lower hop is often missed. Converged again in cells four times as large, in r²SCAN at the lower cutoff, 13 barriers moved by 0.06 eV (root mean square; 4% of their mean), and one of them by about 20%. Another, which moves 26 atoms, didn't converge there. At the same structures, 94 r²SCAN barriers, none of them O₂'s, differed in VASP by 0.05 eV (root mean square; 4% of their mean), and the oxide ion's by 9%. Against the RPA at the same structures, 131 barriers of F, Cl, N₂ and the oxide ion differed by 8% in r²SCAN, 4% in HSE06, 5% in DD-PBE0 and 14% in HISS (root mean squares, over their mean of 1.3 eV). These defects' prefactors weren't tested, and nor was the harmonic approximation. We know of no measured barrier or rate that is surely this defect's, so these values are unchecked."], "members": [{"member": "In:Ga:Zn = 1:0:2, cooled at 10 K/ps", "note": "Over 6 of 7 sites, with a standard error of about 0.74.", "r²SCAN": 4.4, "HSE06": 4.7, "DD-PBE0": 4.7, "HISS": 4.9, "HSE06, relaxed": 4.7}, {"member": "In:Ga:Zn = 1:1:4, cooled at 10 K/ps", "note": "Over 6 of 6 sites, with a standard error of about 2.08.", "r²SCAN": 0.8, "HSE06": 0.6, "DD-PBE0": 0.5, "HISS": -0.1, "HSE06, relaxed": 0.6}, {"member": "In:Ga:Zn = 0:1:2, cooled at 30 K/ps", "note": "Over 6 of 7 sites, with a standard error of about 1.05.", "r²SCAN": 6.6, "HSE06": 6.5, "DD-PBE0": 6.4, "HISS": 6.4, "HSE06, relaxed": 6.5}], "agreement": {"margin": 2.94, "all methods": {"on_each_member's_sign": {"agree": 2, "disagree": 0, "too_close_to_tell": 1}, "on_each_pair's_order": {"agree": 2, "disagree": 0, "too_close_to_tell": 1}}, "HSE06 against r²SCAN": {"on_each_member's_sign": {"agree": 2, "disagree": 0, "too_close_to_tell": 1}, "on_each_pair's_order": {"agree": 2, "disagree": 0, "too_close_to_tell": 1}, "mean_difference": 0.0, "mean_absolute_difference_as_percent_of_the_mean_size": 5.1, "mean_absolute_difference_in_changes_between_members_as_percent_of_their_mean_size": 8.6}, "DD-PBE0 against r²SCAN": {"on_each_member's_sign": {"agree": 2, "disagree": 0, "too_close_to_tell": 1}, "on_each_pair's_order": {"agree": 2, "disagree": 0, "too_close_to_tell": 1}, "mean_difference": -0.0667, "mean_absolute_difference_as_percent_of_the_mean_size": 6.8, "mean_absolute_difference_in_changes_between_members_as_percent_of_their_mean_size": 10.3}, "HISS against r²SCAN": {"on_each_member's_sign": {"agree": 2, "disagree": 0, "too_close_to_tell": 1}, "on_each_pair's_order": {"agree": 2, "disagree": 0, "too_close_to_tell": 1}, "mean_difference": -0.2, "mean_absolute_difference_as_percent_of_the_mean_size": 13.6, "mean_absolute_difference_in_changes_between_members_as_percent_of_their_mean_size": 24.1}, "HSE06, relaxed against r²SCAN": {"on_each_member's_sign": {"agree": 2, "disagree": 0, "too_close_to_tell": 1}, "on_each_pair's_order": {"agree": 2, "disagree": 0, "too_close_to_tell": 1}, "mean_difference": 0.0, "mean_absolute_difference_as_percent_of_the_mean_size": 5.1, "mean_absolute_difference_in_changes_between_members_as_percent_of_their_mean_size": 8.6}}}, {"quantity": "the mean over sites of the formation energy at charge −1, in eV", "methods_and_checks": ["Plane-wave PAW DFT in our DFT code, in periodic amorphous cells of about 72 metal atoms that a learned potential quenched and r²SCAN relaxed. r²SCAN found the structures, and the hybrids are single points there. DD-PBE0 has 1/ε∞ of exact exchange, and HISS is a double range-separated hybrid. Each site is an O that was chosen at random, apart from its cell's others. \"HSE06, relaxed\" is no single point, but has each structure converged again in HSE06. At each charge DFT relaxed starting structures about the site. Where a first round of those gave a form of the wanted sort, with an even number of electrons, a learned potential proposed more. The lowest form of that sort was taken, which needn't be the lowest in the cell. Where hops were searched, it then settled, step by step, into any lower minimum that it reaches with its charge kept, either over less than 0.2 eV or, if that minimum is no hop away, by a way no higher than its lowest hop. The film wasn't annealed about it. Only the ion Cl⁻ was searched, between the film's atoms or in the place of an O that it pushes out. The first starts lay within about 3.5 Å of the chosen O, and were followed wherever they relaxed to. A formation energy has the Fermi level at the same method's conduction edge, counts Cl from ½Cl₂ at rest, and has Kumagai and Oba's correction for a charge's images. A site that has no such form, as one that traps nothing, has no value. Two sites that lead to one form count once. The methods share their sites, so they can agree on a difference that is only the sites' scatter. At 30 sites of ten such defects in three compositions, r²SCAN's search was repeated with up to twice the starts and other random shakes. Of their 55 forms, 51 kept their energy within 0.05 eV. The other four differed by 0.3 to 0.5 eV (20 to 35% of r²SCAN's mean gap), two each way, so a search can miss a lower form. In cells four times as large, relaxed again in r²SCAN at the lower cutoff and with no new search, 55 formation energies moved by 0.13 eV, and 39 levels by 0.12 (root mean squares; both about 9% of that gap). Those of charged added O, of two holes and of two trapped electrons moved by up to 0.5. At the same structures, 16 r²SCAN levels differed in VASP by 0.04 eV, and 47 formation energies by 0.08 (root mean squares; 3 and 6% of that gap). No energy or level of this defect in an amorphous film was compared with a measurement, so those and their trends with composition are unchecked. In crystals, the enthalpies of making ZnCl₂, GaCl₃ and InCl₃ from their metals' oxides and Cl₂, with O₂ given off, were compared with measured ones, at 298 K and with r²SCAN's harmonic modes. HSE06's were 0.06 eV off for each Cl (a root mean square; 25% of these small enthalpies), within our bar of 0.2 eV, r²SCAN's 28%, DD-PBE0's 24% and HISS's 9%. HSE06's changes between metals were off by 12% of the measured changes, within our bar of 50%. None has dispersion, which would lower these open crystals, so errors may cancel there. HSE06's gap of amorphous InGaZnO₄ is 21% under measured ones, and DD-PBE0's and HISS's are 8 to 9% over."], "members": [{"member": "In:Ga:Zn = 1:0:2, cooled at 10 K/ps", "note": "Over 7 of 7 sites, with a standard error of about 0.11. Hops were searched at 7 sites, which lets a form settle lower.", "r²SCAN": -0.79, "HSE06": -0.66, "DD-PBE0": -0.98, "HISS": -1.31, "HSE06, relaxed": -0.69}, {"member": "In:Ga:Zn = 1:1:4, cooled at 10 K/ps", "note": "Over 6 of 6 sites, with a standard error of about 0.12. Hops were searched at 6 sites, which lets a form settle lower.", "r²SCAN": -1.3, "HSE06": -1.19, "DD-PBE0": -1.62, "HISS": -1.76, "HSE06, relaxed": -1.22}, {"member": "In:Ga:Zn = 0:1:2, cooled at 30 K/ps", "note": "Over 7 of 7 sites, with a standard error of about 0.14. Hops were searched at 7 sites, which lets a form settle lower.", "r²SCAN": -1.72, "HSE06": -1.66, "DD-PBE0": -2.24, "HISS": -2.21, "HSE06, relaxed": -1.68}], "agreement": {"margin": 0.2, "all methods": {"on_each_member's_sign": {"agree": 3, "disagree": 0}, "on_each_pair's_order": {"agree": 3, "disagree": 0}}, "HSE06 against r²SCAN": {"on_each_member's_sign": {"agree": 3, "disagree": 0}, "on_each_pair's_order": {"agree": 3, "disagree": 0}, "mean_difference": 0.1, "mean_absolute_difference_as_percent_of_the_mean_size": 7.9, "mean_absolute_difference_in_changes_between_members_as_percent_of_their_mean_size": 7.5}, "DD-PBE0 against r²SCAN": {"on_each_member's_sign": {"agree": 3, "disagree": 0}, "on_each_pair's_order": {"agree": 3, "disagree": 0}, "mean_difference": -0.343, "mean_absolute_difference_as_percent_of_the_mean_size": 27.0, "mean_absolute_difference_in_changes_between_members_as_percent_of_their_mean_size": 35.5}, "HISS against r²SCAN": {"on_each_member's_sign": {"agree": 3, "disagree": 0}, "on_each_pair's_order": {"agree": 3, "disagree": 0}, "mean_difference": -0.49, "mean_absolute_difference_as_percent_of_the_mean_size": 38.6, "mean_absolute_difference_in_changes_between_members_as_percent_of_their_mean_size": 6.5}, "HSE06, relaxed against r²SCAN": {"on_each_member's_sign": {"agree": 3, "disagree": 0}, "on_each_pair's_order": {"agree": 3, "disagree": 0}, "mean_difference": 0.0733, "mean_absolute_difference_as_percent_of_the_mean_size": 5.8, "mean_absolute_difference_in_changes_between_members_as_percent_of_their_mean_size": 6.5}}}]}